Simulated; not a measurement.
{"material": "amorphous As₃₄Ga₂₄Se₄₂", "nominal_atomic_percent": {"As": 34.0, "Ga": 24.0, "Se": 42.0}, "how_its_cells_were_made": "A learned potential (a NEP) cooled 6 melts of about 100 atoms (starting temperature 1200 K) at 0.7 K/ps, under 0.3 GPa, and another, PET-MAD, annealed them. VASP, in r²SCAN+rVV10 without spin, then relaxed each glass's atoms and volume at 0 K. The melts were cooled under a load, which was chosen to bring six trial glasses near their measured densities. So fast a quench leaves more disorder than a real glass has, and the composition may really crystallise or unmix.", "cell": "Number 4 of 6. One cell's values scatter about the glass's.", "atoms_in_the_cell": {"As": 34, "Ga": 24, "Se": 42}, "structure": {"method": "A learned potential's quench, last relaxed in r²SCAN+rVV10 by our DFT code.", "cubic_cell_side_angstrom": 13.851, "positions_angstrom": {"As": [[0.77, 1.02, 13.78], [6.69, 5.15, 5.94], [10.13, 9.02, 0.41], [3.77, 2.11, 9.04], [12.99, 9.67, 12.48], [11.29, 0.46, 13.58], [0.44, 2.49, 8.21], [3.06, 1.63, 5.95], [4.54, 4.38, 9.55], [0.61, 1.33, 6.03], [0.77, 4.85, 7.77], [13.74, 3.03, 4.37], [9.62, 12.71, 0.88], [5.33, 3.77, 12.8], [12.65, 2.33, 0.71], [10.41, 13.33, 7.95], [11.13, 10.92, 1.63], [8.36, 3.46, 5.21], [4.54, 2.23, 0.8], [0.66, 1.95, 11.43], [6.82, 8.97, 6.6], [1.75, 3.04, 2.79], [13.24, 13.05, 12.79], [3.17, 1.16, 3.55], [12.31, 1.46, 3.01], [3.29, 4.66, 7.45], [10.62, 9.35, 11.88], [13.63, 7.33, 13.12], [11.79, 2.55, 8.5], [11.84, 0.43, 9.79], [10.13, 1.22, 11.44], [13.34, 11.29, 0.63], [8.25, 7.02, 6.11], [2.79, 0.72, 10.84]], "Ga": [[2.24, 9.5, 10.14], [7.64, 11.66, 11.63], [6.81, 4.24, 8.31], [5.52, 9.51, 12.24], [2.96, 7.84, 12.86], [6.34, 9.21, 4.2], [10.55, 10.1, 6.6], [12.92, 7.22, 5.78], [5.32, 3.54, 2.76], [3.55, 10.71, 3.77], [7.84, 1.17, 2.53], [5.92, 0.87, 8.92], [9.9, 6.52, 7.92], [12.71, 8.33, 9.11], [5.28, 11.4, 9.27], [2.72, 6.82, 4.68], [6.69, 5.46, 0.1], [1.72, 13.12, 3.41], [0.55, 5.46, 10.15], [9.51, 7.59, 4.05], [8.69, 4.42, 2.96], [8.82, 4.45, 11.57], [3.2, 13.24, 7.0], [5.26, 12.19, 1.51]], "Se": [[8.04, 8.77, 2.63], [8.82, 6.1, 13.26], [8.98, 2.79, 1.26], [8.28, 5.78, 9.56], [6.91, 9.77, 10.25], [1.4, 4.14, 11.98], [6.51, 2.05, 4.39], [10.37, 8.79, 8.63], [3.59, 10.04, 8.32], [8.33, 10.86, 6.25], [11.14, 1.32, 6.53], [12.08, 11.81, 7.21], [5.84, 13.18, 10.96], [4.09, 8.41, 3.32], [3.21, 10.3, 12.24], [2.36, 7.13, 10.59], [1.86, 13.16, 9.11], [10.05, 11.74, 11.59], [7.84, 2.04, 8.27], [9.21, 13.2, 3.18], [0.49, 6.61, 3.96], [5.61, 12.83, 7.31], [7.13, 2.7, 11.7], [11.46, 8.91, 4.72], [6.53, 5.61, 2.5], [3.72, 6.93, 6.86], [6.2, 0.47, 0.76], [10.63, 5.7, 3.2], [1.56, 7.76, 0.86], [11.62, 5.37, 6.71], [3.37, 4.46, 3.97], [0.39, 8.38, 7.37], [12.25, 6.45, 10.5], [13.74, 10.33, 10.26], [2.86, 11.69, 1.59], [5.26, 7.23, 12.76], [6.78, 10.82, 0.0], [10.98, 3.43, 11.58], [5.78, 11.68, 3.84], [13.22, 13.06, 3.04], [11.87, 7.44, 0.95], [2.0, 11.62, 5.38]]}}, "density": {"method": "The volume that VASP's r²SCAN+rVV10 gave after the learned potential's quench.", "known_error": "It was about 4% under the measured density in 32 chalcogenide glasses and films.", "g_per_cm3": 4.71}, "thermal_conductivity": {"method": "Calculated by the harmonic theory of Allen and Feldman, in r²SCAN+rVV10 without spin, by our plane-wave PAW DFT code. That relaxed the cell's atoms again at its volume, to 0.003 eV/Å, and found its force constants by perturbation theory, at 420 eV and Γ. They were interpolated to 4×4×4 wavevectors. The long-ranged forces of the Born charges are left out in this cell, where the filled and empty levels at that k-point, which may be a defect's, lie within 0.5 eV, and the levels there are smeared by 0.05 eV. A mode's diffusivity sums its couplings to the others by the heat flux, and we gave that sum's delta function a Gaussian's standard deviation of 0.48 meV, which is four spacings of the lower half of the modes. The modes have Bose–Einstein statistics, and the structure is frozen at every temperature. Anharmonicity, the long free paths of sound waves, any electrons' heat and a film's interfaces are left out.", "known_error": "It usually reads low, and it failed its check on changes. For about 35 chalcogenide glasses and films at room temperature, it gave a median of about 0.75 of the measured value, and 0.6 to 1.15 for eight in ten. Most bulk selenides read about 0.7, as did Ge₂Sb₂Te₅, the best-measured film, while one laboratory's films and two Te-rich glasses mostly read high. It followed the changes among bulk Ge–Ga–Se glasses, but among like tellurides it did worse than assuming none. Other temperatures are unchecked, and many such glasses soften or crystallise below 600 K.", "at_300_k_w_per_m_k": 0.189, "along_x_y_and_z_at_300_k_w_per_m_k": [0.181, 0.211, 0.174], "by_temperature_w_per_m_k": {"100 K": 0.165, "150 K": 0.178, "200 K": 0.184, "250 K": 0.187, "300 K": 0.189, "400 K": 0.191, "500 K": 0.192, "600 K": 0.192}}, "run_times": ["r²SCAN+rVV10 relaxation, perturbation theory and Allen–Feldman sums in our DFT code (100 atoms): 2,989 s on 16 vCPUs (AMD EPYC)."]}